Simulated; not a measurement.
{"formula": "AsSe2", "space_group": "C2", "property": "vacancy", "of": {"defect": "Se vacancy", "site": ["Se", "4c", 0.0916, 0.3678, 0.5662], "charge": 0}, "method": {"name": "r²SCAN+rVV10 supercell, relaxed in a fixed cell", "program": "dft", "known_error": "In 25 pure metals the vacancy's energy was 0.3 eV from the measured one on average and up to 1.1 eV off, and five vacancies other than O's in compounds with a gap were 0.2 to 1.1 eV too low; no alloy or metallic compound was checked, and of magnetic compounds only two oxides, whose O vacancies were 0.3 and 0.9 eV too high."}, "notes": ["It is in a supercell of 60 atoms that repeats every 11.9 Å.", "Only the neutral defect was calculated, though in a crystal with a gap a charged one may cost less.", "An element's sites are numbered in the order in which the structure lists them.", "The remaining notes are on the crystal's structure and ground state.", "The gap in r²SCAN+rVV10 is typically 20 to 30% too narrow, by our tests."], "caution": "Some of these results are doubtful; see the notes after them.", "structure": {"cell": {"a": 15.449, "b": 4.167, "c": 11.925, "beta": 124.1}, "sites": [["As", "4c", 0.1322, 0, 0.4403], ["As", "4c", 0.1841, 0.9133, 0.059], ["Se", "4c", 0.0333, 0.2789, 0.932], ["Se", "4c", 0.0916, 0.3678, 0.5662], ["Se", "4c", 0.168, 0.7924, 0.8515], ["Se", "4c", 0.2039, 0.3793, 0.3512]], "relaxed_in": "r²SCAN+rVV10", "starting_structure": "a calculated one from the Alexandria database"}, "values": {"formation_energy_with_its_atom_put_in_its_element_eV": 0.79, "the_same_with_no_atom_moved_eV": 1.61, "element_as": "trigonal Se (space group P3_121)", "change_of_net_moment_muB": 0.0}, "ground_state": {"method": "r²SCAN+rVV10", "program": "dft", "energy_above_hull_meV_per_atom": 15, "magnetic_order": "none"}, "notes_on_the_results": {"notes": ["Of the sites that DFT relaxed, the cheapest is Se2.", "Relaxing moves the nearest atoms: 1 Se by 0.45 Å inwards; 1 As by 0.49 Å outwards. The distances that shorten by 0.4 Å or more, to under 3.6 Å, are 1 As–Se from 3.22 to 2.49 Å, 1 As–Se from 3.26 to 2.61 Å and 1 As–Se from 3.26 to 2.74 Å.", "The crystal's gap in r²SCAN+rVV10 is 1.28 eV, and the vacancy leaves no level deep in it, and no free electrons or holes.", "One Se lies 8.0 Å away, about as far as the supercell reaches, yet its bond to one As, which is 6.4 Å from the defect, goes from 2.46 to 2.57 Å. So the distortion may be that of the defect and its copies together, and a lone one's may differ. A learned potential (PET-OMat) gave DFT its first guesses. It also pushed the atoms around this vacancy to look for other minima, and the lowest that it reached in that way led DFT to a higher form. From the undistorted crystal, DFT reached the same energy. Also relaxed: Se1 from its first guess, 0.10 eV higher (its largest move is As's 0.54 Å and its shortest new contact is As–Se at 2.49 Å); Se2 from a pushed guess, 0.24 eV higher (its largest move is Se's 1.21 Å and its shortest new contact is As–Se at 2.57 Å); Se1 from a pushed guess, 0.30 eV higher (its largest move is Se's 1.21 Å and its shortest new contact is As–Se at 2.59 Å); Se3, 0.41 eV higher; Se4, 0.50 eV higher.", "The crystal lies above a mixture that has elemental Se, so Se's chemical potential in it may be above the element's, which would raise the energy by as much."]}, "run_times": {"this_property": ["The learned potential PET-OMat, relaxations of a supercell with a vacancy (59 atoms, 4 defect positions): 74 s on 16 vCPUs (AMD EPYC).", "r²SCAN+rVV10 relaxation in a fixed cell, 5 runs (59 atoms, 4 k-points): from 1.7 min to 3.4 min (both of those: 8 steps) on 4 vCPUs, summing to 13 min.", "r²SCAN+rVV10 relaxation in a fixed cell, 6 runs (4 k-points): from 47 s (59 atoms, 9 steps) to 79 s (59 atoms, 10 steps) on 16 vCPUs (AMD EPYC), summing to 5.8 min.", "r²SCAN+rVV10 single point, 16 runs (59 atoms, 4 k-points): from 45 s to 3.1 min (spin-polarised) on 4 vCPUs, summing to 28 min.", "r²SCAN+rVV10 single point, 10 runs (59 atoms): from 39 s to 78 s (both of those: 4 k-points, spin-polarised) on 16 vCPUs, summing to 8.5 min.", "r²SCAN+rVV10 single point, 2 runs (12 atoms): 8 s (20 k-points) and 29 s (60 k-points) on 4 vCPUs (Intel Xeon).", "Together these used 6.9 vCPU-hours.", "Its runs, timed or not, include those on the perfect crystal, but not any shared ones behind its element's energy."]}}